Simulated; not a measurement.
{"formula": "Cs2KAlP2", "space_group": "Ibam", "property": "orbital make-up of the electronic states", "method": {"name": "r²SCAN+rVV10, with Löwdin's projections of the states", "program": "our DFT code", "known_error": "In our tests on 61 crystals, our DFT code and VASP agreed within 0.05 eV on a centre and 1 point on a share nine times in ten, but another choice of orbitals often changes a share by 10 to 60% of itself, and typically moves a centre by 0.1 eV, or by 0.3 for an early metal's d and 0.7 for a metal's p."}, "notes": ["Our DFT code projects the states on free atoms' orbitals, made orthogonal by Löwdin's method, and our own script averages over energy, so counts and shares are approximate.", "A shell's centre is the mean energy of the middle 80% of its filled states, over all its element's atoms, and its marks are the means around their 10% and 90% points. Its count includes its share of the bonds, so a formally empty shell has one too.", "Energies are from the valence-band top, and states are counted down to −17 eV. A shell may have gaps between its marks, so its centre is a mean and needn't be a level. Weight in a distant band can pull a mark far out, and the centre too.", "The shares of the highest filled and the lowest empty state are means over any states that are degenerate with them. Those within 0.3 eV can differ, since a flatter band nearby can outweigh that state.", "The empty d shell of Cs isn't projected on, so the other atoms' shares take in part of that weight.", "These states are calculated without spin–orbit coupling, which would split Cs 5p.", "The remaining notes are on the crystal's structure and ground state.", "The gap in r²SCAN+rVV10 is typically 20 to 30% too narrow, by our tests."], "caution": "Some of these results are doubtful; see the notes after them.", "values": {"filled_shells": {"Cs 5p": {"electrons_per_atom": 5.9, "centre_eV": -9.76, "lower_mark_eV": -10.3, "upper_mark_eV": -9.0}, "K 3p": {"electrons_per_atom": 6.0, "centre_eV": -14.74, "lower_mark_eV": -15.1, "upper_mark_eV": -14.5}, "Al 3p": {"electrons_per_atom": 1.9, "centre_eV": null, "lower_mark_eV": null, "upper_mark_eV": -1.2}, "P 3p": {"electrons_per_atom": 4.5, "centre_eV": -1.39, "lower_mark_eV": -3.6, "upper_mark_eV": -0.4}}, "shares_within_0.3_eV_of_the_valence_band_top_percent": {"P 3p": 92, "the rest": 8}, "shares_within_0.3_eV_of_the_conduction_band_bottom_percent": {"P 3p": 3, "Al 3p": 1, "the rest": 96}, "shares_of_the_highest_filled_state_percent": {"P 3p": 93, "the rest": 7}, "shares_of_the_lowest_empty_state_percent": {"the rest": 100}}, "structure": {"cell": {"a": 7.417, "b": 15.579, "c": 6.519}, "sites": [["Cs", "8j", 0.247, 0.3226, 0], ["K", "4a", 0, 0, 0.25], ["Al", "4b", 0.5, 0, 0.25], ["P", "8j", 0.1753, 0.5825, 0]], "relaxed_in": "r²SCAN+rVV10", "starting_structure": "a calculated one from the Alexandria database"}, "ground_state": {"method": "r²SCAN+rVV10", "program": "our DFT code", "energy_above_hull_meV_per_atom": 0, "magnetic_order": "none"}, "notes_on_the_results": {"notes": ["Part of Al 3p lies far down, among the s bands, which pull its lower mark down to −10.1 eV, and can pull its centre too, which comes out at −4.59 eV, so neither is given as a value.", "The highest energy at which Cs 5p holds most of the states is −9.01 eV, with no empty range between that and the next filled states. The highest energy at which K 3p holds most of the states is −14.31 eV, and the next band begins 3.30 eV above that.", "The rest of the states lies in shells that aren't named, such as most elements' outer s, or in no orbital, as between the atoms. At the conduction-band bottom it is so large that the named shells are a poor description. Most metals' empty p shells aren't projected on, so their neighbours' counts and shares take in part of that weight."]}, "run_times": {"this_property": ["Our DFT code, r²SCAN+rVV10 single point with density of states (12 atoms, 4×4×4 k-mesh, 9×9×9 k-mesh for the density of states): 40 s on 16 vCPUs (Intel Xeon)."]}}